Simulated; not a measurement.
{"title": "SiH(OH) leaving (*Ge)SiH₂(OH), on Ge(111), with one H on each top Ge atom", "sort": "elimination of a divalent product", "process": "chemical etching, by neutral molecules or atoms in a vacuum, with no ions, light or solvent", "equation": "(*Ge)SiH₂(OH) → *GeH + SiH(OH)(g)", "notation": "A star marks an atom that is bound to the rest of the solid, a dot a dangling bond, and (g) one molecule or atom in the gas.", "surface": "Ge(111), with one H on each top Ge atom. In place of one H, a further Si atom with H, H and OH was bound to the surface.", "series": [{"series": "A surface atom hands back one end group and leaves with two (the surface: Ge(111), with one H on each top Ge atom; the site: 1; the atom's end groups: H₂(OH); the atom's bonds to the solid: 1; the added atom: Si)", "what_changes": "the group that moves", "here": "H"}, {"series": "A surface atom hands back one end group and leaves with two (the surface: Ge(111), with one H on each top Ge atom; the site: 1; the atom's bonds to the solid: 1; the added atom: Si; the group that moves: H)", "what_changes": "the atom's end groups", "here": "H₂(OH)"}], "method": {"slab": "The slab was cut from the bulk crystal, with 3 bilayers and an H-capped back. The lowest bilayer and its H are held. For this record DFT relaxed all but the 27 held atoms of the slab's 76 (Ge₅₄SiH₂₀O), in a periodic cell of 12.00 by 12.00 Å at 120° (1.25 nm²) that is 25 Å high. The cell's sides and the held atoms' places were set beforehand, with our DFT code, another plane-wave PAW code.", "dft": "Plane-wave PAW DFT in VASP 6.6.1, with a cutoff of 500 eV, a 2×2 mesh of k-points shifted from Γ by 0.5 and 0.5 of a step, Gaussian smearing of 0.01 eV and a dipole correction. Each gas is one molecule in a box, at the same cutoff. The PAW datasets are VASP's Ge_GW, Ge_d, H_GW, O_GW_new and Si, whose projectors are applied in real space on slabs. Of an element's two, the one with the d shell as valence is for its atoms in the bonds that the search named, those that leave, those bound to N, O or F before the step, and a gas's. Structures were converged on r²SCAN+rVV10's own forces, to 0.045 eV/Å unless a doubt says otherwise, by our optimiser, in which a learned potential only chooses the next point. Each energy is then a single point from a fresh start, with its total moment held at a whole number. Where a closed shell on a slab had orbitals that polarise easily, or a narrow gap, a start with opposed moments was tried too, and a triplet if that won, if the gap was narrow or, in r²SCAN+rVV10, if one atom had filled and empty levels close together. A molecule with a small gap was tried at other total moments. Other methods began from r²SCAN+rVV10's moments, and on a slab kept an open shell's total. The lowest state is given, and that search can miss a lower one. The values in HSE06-D3(BJ), rev-vdW-DF2 and RPBE are such single points on r²SCAN+rVV10's structures, and not those methods' own minima or saddles. RPBE has no dispersion term, so can put a state that dispersion binds, as it does a large adsorbed molecule, far too high. Short launches in RPBE start each run, seed its spins, and print the charges of r²SCAN+rVV10's orbitals, which they then hold still. Their energies and forces, of which VASP can warn, aren't used. HSE06's exact exchange is on VASP's coarser grid (PRECFOCK = Fast), which by an estimate puts about 1% of such cases off by 0.02 to 0.05 eV, or over 10% of a small value.", "search": "Paths were searched with the potential PET-MAD (PET-MAD-S 1.6, learned from r²SCAN without spin), with D3(BJ) added. From 2 choices of reacting atoms it relaxed 144 poses with the bonds half made, tried to climb from 30 of them to saddles, and drove the bonds from 10 other starts, and found 32 paths, repeats included. 8 of the lowest paths were then tried in DFT. The record gives the lowest, preferring those without side reactions. Each saddle has a negative curvature in DFT, and was followed down on both sides. A lower path, or another reaction altogether, may exist. Beside those counts, a second search from 38 new starts, with another learned potential, offered DFT two further paths. The lowest product was also sought by a second search, from new starts.", "clusters": "A value “on a cluster” is the slab's in HSE06-D3(BJ), plus the named method's less HSE06-D3(BJ)'s on H12Ge4OSi, which is cut from each structure around the reacting atoms, with H on its 9 cut bonds. A gas is its own cluster. Those runs are PySCF's, all-electron and scalar-relativistic (X2C), with density fitting and no counterpoise correction. The functionals are in x2c-TZVPPall with added diffuse functions, and the VV10 and rVV10 terms are evaluated on densities that were converged without them. CCSD(T) is on restricted Hartree–Fock orbitals in x2c-TZVPPall, with a frozen core, and without the empty natural orbitals that MP2 and HSE06 hardly fill. MP2 adds those orbitals and the step to x2c-QZVPPall with diffuse functions, without extrapolating. Whatever the cluster leaves out, such as most of a molecule's binding by dispersion, stays the hybrid's. As a test of the cut, the change from r²SCAN+rVV10 to HSE06-D3(BJ) in the reaction energy differs by 0.08 eV between cluster and slab, or 3% of that value. In six steps of deposition, ωB97M-V's values on a cluster lay a mean 0.07 eV (6%) from its values on the whole slab in our DFT code, mostly binding more, and 0.19 eV (25%) for one adsorption.", "zero_point_terms": "They are harmonic, from the vibrations of 9 atoms at and around the reacting bonds, with all the others held. DFT's are from central differences of 0.03 Å, which soften the turning of an X–H, so that a free H₂'s or HF's reads up to about 200i cm⁻¹. "}, "known_errors": ["Against seven measured activation energies of eliminations from silanes, halodisilanes and germanes in the gas, r²SCAN+rVV10 with zero-point terms was off by 0.18 eV on average (8%), and missed our mark on the changes between like reactions (0.28 eV off, or about 100% of their mean size). On those molecules ωB97M-V (7%) and CCSD(T) (5%) met our marks. Taking SiF₂, SiCl₂, GeCl₂ or GeBr₂ out of a whole dimer on a perfect (100) terrace needed about twice the energy that their measured desorption temperatures imply (2.1 eV or 93% more, for an assumed prefactor of 10¹⁴ per second), which missed our mark, so a real face probably loses them by another route. These checks, and any counts of repeated searches, are from calculations in our DFT code, another code. The quickest 26 of 28 steps that were searched afresh in both codes had the same sort of outcome, though in one a search found only a part of the path. Their r²SCAN+rVV10 barriers and other energies differed by a mean 0.018 eV (under 2%), and by at most 0.05 eV but for two reaction energies (0.13 and 0.28 eV), whose searches probably found different products. The other 2 weren't compared.", "In a random 44 steps with a whole barrier, a harder search from another seed moved that by a mean 0.04 eV (3%), and lowered no highest saddle by over 0.05 eV, but in two it found only a barrier 0.3 or 0.5 eV (5 or 48%) higher. Of eight with a partial or stray path, it lowered one by 1.05 eV (75% of those barriers' mean). Of 11 with no barrier, it gave a saddle in one. ", "Energies are electronic ones, extrapolated to no smearing, with no zero-point, thermal or entropy terms and no spin–orbit coupling. They hold for this slab and coverage, and the slab's size wasn't varied for this case."], "reacting_bonds": {"mechanism_searched": "The reacting Si atom hands H to the Ge atom below it, and leaves.", "site_and_mechanism": "directly", "bonds_to_form": ["Ge46–H74"], "bonds_to_break": ["Si72–H74", "Si72–Ge46"]}, "outcome": "One saddle was found on the path. After that the new bonds are made, but what leaves had to be dragged off, and fell back when it was let go, so the path's end is no minimum. The path's end lies 0.32 eV above the saddle, so the whole step needs more than its barrier. The step's largest rise is from the surface before the step to the products apart.", "values": [{"quantity": "barrier, for a part of the step", "definition": "The energy of the saddle less that of the surface before the step.", "eV": {"r²SCAN+rVV10": 2.07, "CCSD(T) on a cluster": 2.29, "HSE06-D3(BJ)": 2.11, "rev-vdW-DF2": 1.91, "RPBE": 1.98, "ωB97M-V on a cluster": 2.2}, "agreement": "The slab's 3 methods with dispersion span 0.20 eV, or 10% of r²SCAN+rVV10's value.", "zero_point_term_to_add_eV": {"r²SCAN+rVV10": -0.09}}, {"quantity": "largest rise", "definition": "Each method's own largest rise from one state to a later one, between the reactants and the products, among the states that it calculated. In r²SCAN+rVV10 it's from the surface before the step to the products apart.", "eV": {"r²SCAN+rVV10": 2.55, "CCSD(T) on a cluster": 2.42, "HSE06-D3(BJ)": 2.59, "rev-vdW-DF2": 2.29, "RPBE": 1.98, "ωB97M-V on a cluster": 2.32}, "agreement": "The slab's 3 methods with dispersion span 0.30 eV, or 12% of r²SCAN+rVV10's value.", "zero_point_term_to_add_eV": {"r²SCAN+rVV10": -0.1}}, {"quantity": "reaction energy", "definition": "The energy of the products apart less that of the surface before the step. It's negative where the step releases energy. The surface after is the lowest of 2 relaxed forms.", "eV": {"r²SCAN+rVV10": 2.55, "CCSD(T) on a cluster": 2.42, "HSE06-D3(BJ)": 2.59, "rev-vdW-DF2": 2.29, "RPBE": 1.87, "ωB97M-V on a cluster": 2.32}, "agreement": "The slab's 3 methods with dispersion agree on the sign, and span 0.30 eV, or 12% of r²SCAN+rVV10's value. RPBE, without dispersion, has the same sign as r²SCAN+rVV10.", "zero_point_term_to_add_eV": {"r²SCAN+rVV10": -0.1}}], "notes": ["Where two minima follow each other on the path, the saddle between them wasn't located. They can differ in conformation or in bonding.", "A separate search over sites and conformers found no product of this equation alone that lies more than 0.05 eV below this path's.", "No rate is given, since the barrier or the vibrations that were calculated don't support one."], "states": {"about": "All of these are r²SCAN+rVV10's, unless a key names another method. An atom's number is its place in the cell, and a bonded neighbour is any atom within about 1.3 times the sum of the covalent radii, which at a saddle can be a mere contact. Energies count from the surface before the step, with any arriving gas far away. An imaginary wavenumber is from DFT's curvature along a direction that the optimiser's model gave, so its size is roughly a lower limit. Stiff vibrations are the harmonic ones above 1300 cm⁻¹, of the atoms around the reacting bonds alone. A slab's gap and edges are those of the whole thin slab at its k-points, surface states and underside included, so they aren't the material's own. Those points omit Γ, so they can overstate even the slab's gap, and serve only to compare states. Where a molecule has no bound empty level, its LUMO is a state of its box. The dipole is the whole cell's, and is positive where its positive end is on top. Bader's charges are left out where their basins were doubtful, and on a slab with covalent bonds between like atoms, where their signs can mislead. Hirshfeld's are on another scale, and are usually several times smaller. ", "in_order": [{"state": "the surface before the step", "is": "a minimum", "energy_eV": 0.0, "lengths_Å": {"Ge46–H74": 3.18, "Si72–H74": 1.49, "Si72–Ge46": 2.38}, "stiff_vibrations_per_cm": [2178, 2226, 3754], "bonded_neighbours_Å": {"Ge46": "Si72 2.38, Ge39 2.44, Ge40 2.44, Ge37 2.45", "Si72": "H73 1.48, H74 1.49, O75 1.65, Ge46 2.38", "H74": "Si72 1.49"}, "hirshfeld_charges_e": {"Ge46": -0.01, "Si72": 0.31, "H74": -0.08}, "gap_eV": {"r²SCAN+rVV10": 1.48, "HSE06-D3(BJ)": 1.82}, "band_edges_from_the_vacuum_eV": {"r²SCAN+rVV10": {"highest_filled": -4.84, "lowest_empty": -3.35}, "HSE06-D3(BJ)": {"highest_filled": -5.02, "lowest_empty": -3.21}}, "dipole_e_Å": -0.1}, {"state": "the path's start", "is": "a minimum", "energy_eV": 0.03, "lengths_Å": {"Ge46–H74": 3.23, "Si72–H74": 1.48, "Si72–Ge46": 2.4}}, {"state": "the saddle", "is": "a saddle", "energy_eV": 2.07, "lengths_Å": {"Ge46–H74": 1.78, "Si72–H74": 1.73, "Si72–Ge46": 2.48}, "angles_deg": {"Si72–H74–Ge46": 90, "Si72–Ge46–H74": 44}, "imaginary_wavenumber_per_cm": 233, "stiff_vibrations_per_cm": [1333, 2116, 3788], "bonded_neighbours_Å": {"Ge46": "H74 1.78, Ge39 2.45, Ge40 2.45, Ge37 2.48, Si72 2.48", "Si72": "H73 1.50, H74 1.73, O75 1.66, Ge46 2.48", "H74": "Si72 1.73, Ge46 1.78"}, "hirshfeld_charges_e": {"Ge46": 0.06, "Si72": 0.19, "H74": -0.05}, "gap_eV": {"r²SCAN+rVV10": 1.5, "HSE06-D3(BJ)": 1.83}, "dipole_e_Å": -0.18}, {"state": "intermediate 1", "is": "a minimum", "energy_eV": 2.04, "lengths_Å": {"Ge46–H74": 1.64, "Si72–H74": 1.85, "Si72–Ge46": 2.67}}, {"state": "the path's end", "is": "no minimum, but the point to which the atoms were dragged", "energy_eV": 2.39, "lengths_Å": {"Ge46–H74": 1.55, "Si72–H74": 2.96, "Si72–Ge46": 4.41}}, {"state": "the surface after the step", "is": "a minimum", "lengths_Å": {"Ge46–H74": 1.54}, "stiff_vibrations_per_cm": [2040], "bonded_neighbours_Å": {"Ge46": "H74 1.54, Ge39 2.44, Ge40 2.44, Ge37 2.44", "H74": "Ge46 1.54"}, "hirshfeld_charges_e": {"Ge46": 0.05, "H74": -0.06}, "gap_eV": {"r²SCAN+rVV10": 1.49, "HSE06-D3(BJ)": 1.82}, "band_edges_from_the_vacuum_eV": {"r²SCAN+rVV10": {"highest_filled": -4.69, "lowest_empty": -3.21}, "HSE06-D3(BJ)": {"highest_filled": -4.87, "lowest_empty": -3.06}}, "dipole_e_Å": 0.0}, {"state": "the leaving gas", "is": "a molecule of SiH₂O", "stiff_vibrations_per_cm": [1981, 3807], "bonded_neighbours_Å": {"Si72": "H73 1.53, O75 1.66"}, "hirshfeld_charges_e": {"Si72": 0.24}, "homo_lumo_gap_eV": {"r²SCAN+rVV10": 2.8, "HSE06-D3(BJ)": 3.63}}]}, "structures": {"about": "Positions in Å of the reacting groups and the atoms that hold them, with the vacuum along +z. The minima and saddles are r²SCAN+rVV10's. The slab is periodic in its plane, so two bonded atoms may be printed a cell apart.", "the path's start": "Ge37 2.01 8.07 14.06; Ge39 3.99 4.64 14.07; Ge40 5.99 8.08 14.06; Ge46 4.01 6.94 14.91; Si72 4.07 6.93 17.30; H73 5.16 7.85 17.73; H74 2.78 7.40 17.86; O75 4.29 5.41 17.89; H76 5.04 4.89 17.56", "the saddle": "Ge37 2.03 8.06 14.06; Ge39 4.00 4.57 14.06; Ge40 6.03 8.10 14.08; Ge46 4.06 6.88 14.87; Si72 4.78 6.39 17.19; H73 4.51 7.50 18.16; H74 3.38 7.13 16.49; O75 4.03 5.06 17.87; H76 4.38 4.23 17.54", "the surface after the step": "Ge37 2.01 8.08 14.06; Ge39 4.00 4.62 14.06; Ge40 6.00 8.08 14.06; Ge46 4.01 6.93 14.84; H74 4.01 6.93 16.39"}, "run_times": ["relaxations with the learned potential PET-MAD and D3(BJ) (76 atoms): 62 s on 8 vCPUs (AMD EPYC).", "search for the step's paths with the learned potential PET-MAD and D3(BJ) (76 atoms): 2,409 s on 16 vCPUs (Intel Xeon).", "starts for a second search with the learned potential PET-MAD and D3(BJ) (76 atoms): 298 s on 8 vCPUs (AMD EPYC).", "searches for saddles and their ends with a learned potential, and not DFT (76 atoms): 86 s on one shared H100.", "single points on a second search's paths with the learned potential PET-MAD and D3(BJ) (76 atoms): 67 s on 4 vCPUs (AMD EPYC).", "search for the lowest product with the learned potential PET-MAD and D3(BJ) (76 atoms): 153 s on 16 vCPUs (AMD EPYC).", "first guesses at the step's saddles with the learned potential PET-MAD and D3(BJ) (76 atoms): 311 s on 16 vCPUs (AMD EPYC).", "relaxations with a learned potential, and not DFT (72 atoms): 5 s on one shared H100.", "checks of the proposed structures with the learned potential PET-MAD and D3(BJ) (76 atoms): 36 s on 8 vCPUs (AMD EPYC).", "single points of a molecule or a capped cluster in HSE06-D3(BJ), ωB97M-V, r²SCAN+rVV10, in a triple-zeta basis, in PySCF, 4 runs (4 to 18 atoms): 14 to 151 s each on 8 vCPUs (AMD EPYC).", "CCSD(T) of a molecule or a capped cluster in a triple-zeta basis, with MP2 in a quadruple-zeta one, in PySCF, 3 runs (14 to 18 atoms): 364 to 1,600 s each on 16 vCPUs (AMD EPYC, Intel Xeon).", "CCSD(T) of a molecule or a capped cluster in a triple-zeta basis, with MP2 in a quadruple-zeta one, in PySCF (4 atoms): 11 s on 8 vCPUs (AMD EPYC)."]}